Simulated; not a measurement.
{"formula": "LaPd8Au4", "space_group": "I4/mmm", "property": "Mössbauer parameters", "of": {"nucleus": "197Au"}, "method": {"name": "r²SCAN", "program": "dft", "known_error": "Those of linear gold(I) were 11 to 38% too small, and those of square-planar gold(III) up to 1.9 mm/s off, most of all where the measured one is near zero."}, "notes": ["Spin–orbit coupling is left out, which can move the gradients at and beside Au. In our tests it moved some heavy elements' by next to nothing, and Bi's in Bi₂Se₃ by over half."], "values": {"sites": {"Au": {"isomer_shift_mm_per_s": null, "quadrupole_splitting_mm_per_s": 1.39, "Vzz_1e21_V_per_m2": 12.1, "asymmetry": 0.71, "Vzz_axis": "at 67° to its shortest bond (to Pd)"}}}, "structure": {"cell": {"a": 9.199, "c": 5.398}, "sites": [["La", "2a", 0, 0, 0], ["Pd", "8i", 0.351, 0, 0], ["Pd", "8j", 0.2827, 0.5, 0], ["Au", "8f", 0.25, 0.25, 0.25]], "relaxed_in": "r²SCAN", "starting_structure": "a calculated one from the Alexandria database"}, "ground_state": {"method": "r²SCAN", "program": "dft", "energy_above_hull_meV_per_atom": 55, "magnetic_order": "none"}, "notes_on_the_results": {"notes": ["The parameters are for atoms at rest. Velocities are for the γ ray of 77.3 keV. The splitting has the sign of eQVzz, for the ground level's tabulated quadrupole moment Q of +547 mb (Stone, IAEA, INDC(NDS)-0833, 2021).", "At Au the isomer shift comes out as +2.10 mm/s.", "By Löwdin's projections in the DFT code, Au's d orbitals hold 9.68 electrons, and dxy + dx²−y² − (dxz + dyz)/2 − dz² is −0.02, with z along the axis of Vzz. These counts move charge from anions to cations, so they compare only between sites with like neighbours, and to about 0.03 electron. A positive imbalance makes Vzz more positive, but uneven p orbitals, which aren't counted, often outweigh it.", "The isomer shift is against a source in Pt, from the density at the nucleus by a straight line that is fitted to the measured shifts of 12 sites. It misses those by nearly a fifth of their range, so the shift isn't given as a value."]}, "run_times": {"this_property": ["r²SCAN single point with electric field gradients (13 atoms, 864 k-points): 91 s on 4 vCPUs (Intel Xeon).", "r²SCAN single point with electric field gradients on a coarser k-mesh as a check (13 atoms, 384 k-points): 67 s on 4 vCPUs (Intel Xeon).", "r²SCAN single point (13 atoms, 384 k-points): 70 s on 4 vCPUs (Intel Xeon).", "Together these used 15 vCPU-minutes."]}}